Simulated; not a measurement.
{"conductor": "Cu (fcc)", "space_group": "Fm-3m (225)", "shape": "a free-standing wire along [110]", "atoms_in_the_bare_cut's_repeat": "Cu7", "nominal_diameter_nm_at_r²SCAN's_lattice": 0.63, "series": ["The wires of Cu (fcc) along [110]"], "about": "The ballistic conductance counts the channels that are open along the current, with the atoms at rest. It's the most that this perfect periodic structure could pass, with ideal contacts, and isn't a resistivity: a real line conducts far less once it's longer than a mean free path, and roughness can scatter its surface's states most.", "method": "Plane-wave PAW DFT in VASP, in r²SCAN, PBEsol and RPBE, at 450 eV, with the datasets Cu, about 11 Å of vacuum and no dipole correction. The structure is r²SCAN's, and in PBEsol and RPBE it's scaled evenly to that method's own bulk volume, without being relaxed again. The self-consistent run, which gives the work function, has a Gaussian smearing of 0.06 eV, and k-points that span 60 Å or more. In its fixed potential we took the bands and their slopes at 123 k-points in r²SCAN, on a mesh that is 8 times as fine near the Fermi level. Our own script then continued each level linearly across its cell of that mesh, found the chemical potential at 300 K, and averaged the number of open channels over the electrons' energies. The bulk's values are calculated likewise, along the same direction. The nominal diameter and cross-section are those of a cylinder that holds the conductor's atoms at the bulk's mean volume for an atom. The excess energy is at 0 K, over as much of the bulk crystal as its atoms make. 1 fΩ m² is 10⁻¹⁵ Ω m², and one quantum is 77.5 µS.", "structure_found_by": "Of the round cuts of about this diameter through the crystal, we took the one that breaks the fewest bonds for its girth, by a count of bonds and not by DFT. It keeps r²SCAN's bulk lattice along its axis, in the shortest repeat. PBEsol relaxed all its atoms, both as cut and from a shaken start with no symmetry. The shaken one ended no lower, to within 4 meV, so r²SCAN then relaxed the other. Longer repeats and other packings weren't searched, so it needn't be the lowest form, and a real wire might reconstruct or break up. r²SCAN's relaxation has 0.1 eV of smearing, and k-points that span 40 Å or more. With those it also tried a start with parallel moments and one with mixed signs. No moment of 0.1 μB stayed that lowers the cell by 3 meV, so the final runs start with no spin. r²SCAN was also searched again with its final run's settings, from parallel and mixed moments, and the lowest settled state is taken if it's over 3 meV lower, in that method alone and with no further relaxation.", "tests": "Our sums gave free electrons' exact conductance within 1% in one, two and three dimensions, but they can miscount at a node or a small gap, usually upwards, unless the mesh there is very fine. Several metals' bulk conductances are within about 1% of those that a second code, our DFT code, gave by another method, and CoSi's and CuAl2's within 3%. A finer mesh moved most tested bulks' by at most about 1%. In six wires, of Cu, Ru, Mo, NiAl, CoSi and NbAs, a cutoff of 600 eV, 5 Å more vacuum or denser k-points in the self-consistent run moved r²SCAN's conductance by at most 1.3%, its excess energy by 0.2% and its work function by 0.09 eV (2%). Two other settings matter more. ", "lab_check": "The conductance hasn't been checked against measurements. The work functions missed our check, on 24 clean faces of ten elements, in films of 1.5 nm or more, against Derry, Kern and Worth's recommended values (as arXiv:1902.07811 quotes them). On average r²SCAN's were 0.28 eV (5.9%) off, PBEsol's 0.20 eV (4.2%) and RPBE's 0.41 eV (8.7%), mostly too low, where our mark was 5%. Their changes between faces were 38 to 43% off, against a mark of 35%, though about 89% had the right sign.", "results": {"r²SCAN": {"ballistic_conductance_along": {"[110]": {"in_quanta_of_2e2_over_h": 5.98, "per_area_of_the_cross_section_per_fOhm_m2": 1.47, "the_bulk's_per_fOhm_m2": 1.17, "over_the_bulk's": 1.25, "quanta_with_the_chemical_potential_shifted_by_eV": {"-0.2": 4.99, "-0.1": 5.55, "+0.1": 6.0, "+0.2": 5.96}, "conductivity_over_the_bulk's_if_all_states_had_one_lifetime": 1.15}}, "density_of_states_at_the_chemical_potential_per_eV_and_atom_of_the_conductor": 0.41, "the_bulk's_density_of_states": 0.282, "work_function_eV": 4.47, "excess_energy_eV_per_atom": 0.846, "excess_energy_per_nominal_surface_J_m2": 1.88}, "PBEsol": {"lengths_scaled_by": 0.9966, "ballistic_conductance_along": {"[110]": {"in_quanta_of_2e2_over_h": 5.99, "per_area_of_the_cross_section_per_fOhm_m2": 1.48, "the_bulk's_per_fOhm_m2": 1.18, "over_the_bulk's": 1.25, "quanta_with_the_chemical_potential_shifted_by_eV": {"-0.2": 5.0, "-0.1": 5.65, "+0.1": 6.0, "+0.2": 5.96}, "conductivity_over_the_bulk's_if_all_states_had_one_lifetime": 1.16}}, "density_of_states_at_the_chemical_potential_per_eV_and_atom_of_the_conductor": 0.413, "the_bulk's_density_of_states": 0.295, "work_function_eV": 4.58, "excess_energy_eV_per_atom": 0.871, "excess_energy_per_nominal_surface_J_m2": 1.95}, "RPBE": {"lengths_scaled_by": 1.0272, "ballistic_conductance_along": {"[110]": {"in_quanta_of_2e2_over_h": 5.95, "per_area_of_the_cross_section_per_fOhm_m2": 1.38, "the_bulk's_per_fOhm_m2": 1.12, "over_the_bulk's": 1.23, "quanta_with_the_chemical_potential_shifted_by_eV": {"-0.2": 4.97, "-0.1": 5.27, "+0.1": 5.99, "+0.2": 5.71}, "conductivity_over_the_bulk's_if_all_states_had_one_lifetime": 1.15}}, "density_of_states_at_the_chemical_potential_per_eV_and_atom_of_the_conductor": 0.477, "the_bulk's_density_of_states": 0.309, "work_function_eV": 4.29, "excess_energy_eV_per_atom": 0.63, "excess_energy_per_nominal_surface_J_m2": 1.33}}, "agreement_on_the_conductance_per_area": {"[110]": {"range_across_methods_as_percent_of_their_mean": 7, "it_is": "above the bulk's in every method"}}, "inside_the_wire": {"about": "In r²SCAN. The shares of the conductance along [110] weigh each state by its projections on the atoms' spheres, which favour d orbitals.", "a_bond_joins_atoms_of_the_ideal_cut_within_A": 3.03, "percent_of_the_bulk's_bonds_lost": 36, "mean_change_in_a_bond's_length_percent": -1.9, "widest_distance_across_between_nuclei_A": 4.9, "percent_of_atoms_that_lost_a_bond": 86, "percent_of_the_conductance_on_those": 85}, "structure_in_r²SCAN": {"repeat_A": [[2.5284, 0.0, 0.0]], "currents'_directions": {"[110]": [1.0, 0.0, 0.0]}, "atoms_A": [["Cu", 0.0, 4.025, 6.972], ["Cu", 1.264, 4.724, 8.972], ["Cu", 1.264, 6.143, 6.933], ["Cu", 1.264, 1.907, 7.009], ["Cu", 1.264, 3.326, 4.971], ["Cu", 0.0, 2.618, 8.992], ["Cu", 0.0, 5.433, 4.951]]}, "run_times": ["r²SCAN relaxation of a bulk crystal, in VASP (1 atoms): 18 s on 16 vCPUs (AMD EPYC).", "r²SCAN bands of a bulk crystal, in VASP (1 atoms): 175 s on 16 vCPUs (AMD EPYC).", "PBEsol relaxation of a bulk crystal, in VASP, 2 runs (1 atoms): 5 to 10 s each on 16 vCPUs (AMD EPYC).", "PBEsol bands of a bulk crystal, in VASP (1 atoms): 83 s on 16 vCPUs (AMD EPYC).", "RPBE relaxation of a bulk crystal, in VASP, 2 runs (1 atoms): 6 to 14 s each on 16 vCPUs (AMD EPYC).", "RPBE bands of a bulk crystal, in VASP (1 atoms): 78 s on 16 vCPUs (AMD EPYC).", "PBEsol relaxation of a wire, in VASP, 2 runs (7 atoms): 44 to 83 s each on 16 vCPUs (AMD EPYC).", "r²SCAN relaxation of a wire, in VASP (7 atoms): 198 s on 16 vCPUs (AMD EPYC).", "r²SCAN single point of a wire, in VASP, 4 runs (7 atoms): 170 to 206 s each on 16 vCPUs (AMD EPYC, Intel Xeon).", "r²SCAN bands of a wire, in VASP (7 atoms): 458 s on 16 vCPUs (AMD EPYC).", "r²SCAN single point of a bulk crystal, in VASP (1 atoms): 53 s on 16 vCPUs (AMD EPYC).", "PBEsol bands of a wire, in VASP (7 atoms): 220 s on 16 vCPUs (AMD EPYC).", "PBEsol single point of a bulk crystal, in VASP (1 atoms): 20 s on 16 vCPUs (AMD EPYC).", "RPBE bands of a wire, in VASP (7 atoms): 147 s on 16 vCPUs (AMD EPYC).", "RPBE single point of a bulk crystal, in VASP (1 atoms): 20 s on 16 vCPUs (AMD EPYC)."]}